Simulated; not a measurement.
{"series": "A molecule breaks one of its bonds on a bare surface (the surface: bare Ge(100), with buckled dimers (p(2×2)))", "what_changes": "the etchant", "about": "These values are gathered from the members' own records, and the series may have further members that aren't given here. A pair of members is compared in the methods that have both. The methods disagree on it if two put it in opposite orders, each by more than any stated margin, and it's otherwise too close to tell if one is within that margin. Signs are counted likewise. A percentage is null where the mean size is within the margin. Agreement between methods doesn't show that they're right.", "quantities": [{"quantity": "the barrier from the lowest earlier minimum on the surface to the saddle, in eV", "methods_and_checks": ["Plane-wave PAW DFT on slabs in the DFT code, with no zero-point terms. A learned potential proposed the structures, r²SCAN+rVV10 converged them, and any other method is a single point on those. This sort of step hasn't been checked against measurements. Where 17 saddles from the same search were set against experiments, mostly for small molecules on silicon and metals, r²SCAN+rVV10's energy from the gas was off by 0.38 eV on average (70% of their mean size), and too low in 16. RPBE has no dispersion term, so can put a state that dispersion binds, as it does a large adsorbed molecule, far too high. The methods' agreement is therefore also counted without it."], "members": [{"member": "CCl₄", "note": "Its own record lists a doubt.", "r²SCAN+rVV10": 0.16, "HSE06-D3(BJ)": 0.43, "rev-vdW-DF2": 0.11, "RPBE": 0.03}, {"member": "CF₄", "note": "Its own record lists a doubt.", "r²SCAN+rVV10": 1.59, "HSE06-D3(BJ)": 2.06, "rev-vdW-DF2": 1.41, "RPBE": 1.4}, {"member": "CHF₃", "note": "Its own record lists a doubt.", "r²SCAN+rVV10": 0.98, "HSE06-D3(BJ)": 1.27, "rev-vdW-DF2": 1.03, "RPBE": 1.21}, {"member": "CH₃Cl", "note": "Its own record lists a doubt.", "r²SCAN+rVV10": 0.29, "HSE06-D3(BJ)": 0.41, "rev-vdW-DF2": 0.29, "RPBE": 0.36}, {"member": "CH₃F", "note": "Its own record lists a doubt.", "r²SCAN+rVV10": 0.49, "HSE06-D3(BJ)": 0.68, "rev-vdW-DF2": 0.5, "RPBE": 0.62}, {"member": "Cl₂", "note": "A path with no barrier was found."}, {"member": "NF₃", "note": "Its own record lists a doubt.", "r²SCAN+rVV10": 0.15, "HSE06-D3(BJ)": 0.38, "rev-vdW-DF2": 0.1, "RPBE": 0.13}], "agreement": {"margin": 0.03, "all methods but RPBE": {"on_each_member's_sign": {"agree": 6, "disagree": 0}, "on_each_pair's_order": {"agree": 12, "disagree": 0, "too_close_to_tell": 3}}, "all methods": {"on_each_member's_sign": {"agree": 5, "disagree": 0, "too_close_to_tell": 1}, "on_each_pair's_order": {"agree": 12, "disagree": 1, "too_close_to_tell": 2}}, "HSE06-D3(BJ) against r²SCAN+rVV10": {"on_each_member's_sign": {"agree": 6, "disagree": 0}, "on_each_pair's_order": {"agree": 12, "disagree": 0, "too_close_to_tell": 3}, "mean_difference": 0.262, "mean_absolute_difference_as_percent_of_the_mean_size": 42.9, "mean_absolute_difference_in_changes_between_members_as_percent_of_their_mean_size": 21.2}, "rev-vdW-DF2 against r²SCAN+rVV10": {"on_each_member's_sign": {"agree": 6, "disagree": 0}, "on_each_pair's_order": {"agree": 14, "disagree": 0, "too_close_to_tell": 1}, "mean_difference": -0.0367, "mean_absolute_difference_as_percent_of_the_mean_size": 9.3, "mean_absolute_difference_in_changes_between_members_as_percent_of_their_mean_size": 14.0}, "RPBE against r²SCAN+rVV10": {"on_each_member's_sign": {"agree": 5, "disagree": 0, "too_close_to_tell": 1}, "on_each_pair's_order": {"agree": 14, "disagree": 0, "too_close_to_tell": 1}, "mean_difference": 0.015, "mean_absolute_difference_as_percent_of_the_mean_size": 21.0, "mean_absolute_difference_in_changes_between_members_as_percent_of_their_mean_size": 30.1}}}, {"quantity": "the largest rise on the whole way from the reactants to the products, any desorption included, in eV", "methods_and_checks": ["Plane-wave PAW DFT on slabs in the DFT code, with no zero-point terms. A learned potential proposed the structures, r²SCAN+rVV10 converged them, and any other method is a single point on those. This sort of step hasn't been checked against measurements. Where 17 saddles from the same search were set against experiments, mostly for small molecules on silicon and metals, r²SCAN+rVV10's energy from the gas was off by 0.38 eV on average (70% of their mean size), and too low in 16. RPBE has no dispersion term, so can put a state that dispersion binds, as it does a large adsorbed molecule, far too high. The methods' agreement is therefore also counted without it."], "members": [{"member": "CCl₄", "note": "Its own record lists a doubt.", "r²SCAN+rVV10": 0.16, "HSE06-D3(BJ)": 0.43, "rev-vdW-DF2": 0.11, "RPBE": 0.34}, {"member": "CF₄", "note": "Its own record lists a doubt.", "r²SCAN+rVV10": 1.59, "HSE06-D3(BJ)": 2.06, "rev-vdW-DF2": 1.41, "RPBE": 1.58}, {"member": "CHF₃", "note": "Its own record lists a doubt.", "r²SCAN+rVV10": 0.98, "HSE06-D3(BJ)": 1.27, "rev-vdW-DF2": 1.03, "RPBE": 1.39}, {"member": "CH₃Cl", "note": "Its own record lists a doubt.", "r²SCAN+rVV10": 0.29, "HSE06-D3(BJ)": 0.41, "rev-vdW-DF2": 0.29, "RPBE": 0.48}, {"member": "CH₃F", "note": "Its own record lists a doubt.", "r²SCAN+rVV10": 0.49, "HSE06-D3(BJ)": 0.68, "rev-vdW-DF2": 0.5, "RPBE": 0.74}, {"member": "Cl₂", "note": "No saddle was found. Its own record lists a doubt.", "r²SCAN+rVV10": 0.0}, {"member": "NF₃", "note": "Its own record lists a doubt.", "r²SCAN+rVV10": 0.15, "HSE06-D3(BJ)": 0.38, "rev-vdW-DF2": 0.1, "RPBE": 0.32}], "agreement": {"margin": 0.03, "all methods but RPBE": {"on_each_member's_sign": {"agree": 6, "disagree": 0}, "on_each_pair's_order": {"agree": 12, "disagree": 0, "too_close_to_tell": 3}}, "all methods": {"on_each_member's_sign": {"agree": 6, "disagree": 0}, "on_each_pair's_order": {"agree": 12, "disagree": 0, "too_close_to_tell": 3}}, "HSE06-D3(BJ) against r²SCAN+rVV10": {"on_each_member's_sign": {"agree": 6, "disagree": 0}, "on_each_pair's_order": {"agree": 12, "disagree": 0, "too_close_to_tell": 3}, "mean_difference": 0.262, "mean_absolute_difference_as_percent_of_the_mean_size": 42.9, "mean_absolute_difference_in_changes_between_members_as_percent_of_their_mean_size": 21.2}, "rev-vdW-DF2 against r²SCAN+rVV10": {"on_each_member's_sign": {"agree": 6, "disagree": 0}, "on_each_pair's_order": {"agree": 14, "disagree": 0, "too_close_to_tell": 1}, "mean_difference": -0.0367, "mean_absolute_difference_as_percent_of_the_mean_size": 9.3, "mean_absolute_difference_in_changes_between_members_as_percent_of_their_mean_size": 14.0}, "RPBE against r²SCAN+rVV10": {"on_each_member's_sign": {"agree": 6, "disagree": 0}, "on_each_pair's_order": {"agree": 14, "disagree": 0, "too_close_to_tell": 1}, "mean_difference": 0.198, "mean_absolute_difference_as_percent_of_the_mean_size": 33.1, "mean_absolute_difference_in_changes_between_members_as_percent_of_their_mean_size": 23.8}}}, {"quantity": "the saddle's energy from the gas, in eV", "methods_and_checks": ["Plane-wave PAW DFT on slabs in the DFT code, with no zero-point terms. A learned potential proposed the structures, r²SCAN+rVV10 converged them, and any other method is a single point on those. This sort of step hasn't been checked against measurements. Where 17 saddles from the same search were set against experiments, mostly for small molecules on silicon and metals, r²SCAN+rVV10's energy from the gas was off by 0.38 eV on average (70% of their mean size), and too low in 16. RPBE has no dispersion term, so can put a state that dispersion binds, as it does a large adsorbed molecule, far too high. The methods' agreement is therefore also counted without it."], "members": [{"member": "CCl₄", "note": "Its own record lists a doubt.", "r²SCAN+rVV10": -0.31, "HSE06-D3(BJ)": -0.14, "rev-vdW-DF2": -0.3, "RPBE": 0.34}, {"member": "CF₄", "note": "Its own record lists a doubt.", "r²SCAN+rVV10": 1.37, "HSE06-D3(BJ)": 1.9, "rev-vdW-DF2": 1.26, "RPBE": 1.58}, {"member": "CHF₃", "note": "Its own record lists a doubt.", "r²SCAN+rVV10": 0.72, "HSE06-D3(BJ)": 1.05, "rev-vdW-DF2": 0.84, "RPBE": 1.39}, {"member": "CH₃Cl", "note": "Its own record lists a doubt.", "r²SCAN+rVV10": -0.27, "HSE06-D3(BJ)": -0.15, "rev-vdW-DF2": -0.15, "RPBE": 0.48}, {"member": "CH₃F", "note": "Its own record lists a doubt.", "r²SCAN+rVV10": 0.06, "HSE06-D3(BJ)": 0.33, "rev-vdW-DF2": 0.19, "RPBE": 0.74}, {"member": "Cl₂", "note": "A path with no barrier was found."}, {"member": "NF₃", "note": "Its own record lists a doubt.", "r²SCAN+rVV10": -0.11, "HSE06-D3(BJ)": 0.18, "rev-vdW-DF2": -0.08, "RPBE": 0.32}], "agreement": {"margin": 0.03, "all methods but RPBE": {"on_each_member's_sign": {"agree": 5, "disagree": 1}, "on_each_pair's_order": {"agree": 14, "disagree": 0, "too_close_to_tell": 1}}, "all methods": {"on_each_member's_sign": {"agree": 3, "disagree": 3}, "on_each_pair's_order": {"agree": 12, "disagree": 1, "too_close_to_tell": 2}}, "HSE06-D3(BJ) against r²SCAN+rVV10": {"on_each_member's_sign": {"agree": 5, "disagree": 1}, "on_each_pair's_order": {"agree": 14, "disagree": 0, "too_close_to_tell": 1}, "mean_difference": 0.285, "mean_absolute_difference_as_percent_of_the_mean_size": 60.2, "mean_absolute_difference_in_changes_between_members_as_percent_of_their_mean_size": 22.1}, "rev-vdW-DF2 against r²SCAN+rVV10": {"on_each_member's_sign": {"agree": 6, "disagree": 0}, "on_each_pair's_order": {"agree": 15, "disagree": 0}, "mean_difference": 0.05, "mean_absolute_difference_as_percent_of_the_mean_size": 18.3, "mean_absolute_difference_in_changes_between_members_as_percent_of_their_mean_size": 14.0}, "RPBE against r²SCAN+rVV10": {"on_each_member's_sign": {"agree": 3, "disagree": 3}, "on_each_pair's_order": {"agree": 13, "disagree": 1, "too_close_to_tell": 1}, "mean_difference": 0.565, "mean_absolute_difference_as_percent_of_the_mean_size": 119.4, "mean_absolute_difference_in_changes_between_members_as_percent_of_their_mean_size": 30.1}}}, {"quantity": "the adsorption energy, in eV", "methods_and_checks": ["Plane-wave PAW DFT on slabs in the DFT code, with no zero-point terms. A learned potential proposed the structures, r²SCAN+rVV10 converged them, and any other method is a single point on those. This sort of step hasn't been checked against measurements. Where 17 saddles from the same search were set against experiments, mostly for small molecules on silicon and metals, r²SCAN+rVV10's energy from the gas was off by 0.38 eV on average (70% of their mean size), and too low in 16. RPBE has no dispersion term, so can put a state that dispersion binds, as it does a large adsorbed molecule, far too high. The methods' agreement is therefore also counted without it."], "members": [{"member": "CCl₄", "note": "Its own record lists a doubt.", "r²SCAN+rVV10": -0.46, "HSE06-D3(BJ)": -0.56, "rev-vdW-DF2": -0.41, "RPBE": 0.31}, {"member": "CF₄", "note": "Its own record lists a doubt.", "r²SCAN+rVV10": -0.22, "HSE06-D3(BJ)": -0.16, "rev-vdW-DF2": -0.15, "RPBE": 0.19}, {"member": "CHF₃", "note": "Its own record lists a doubt.", "r²SCAN+rVV10": -0.26, "HSE06-D3(BJ)": -0.22, "rev-vdW-DF2": -0.18, "RPBE": 0.18}, {"member": "CH₃Cl", "note": "Its own record lists a doubt.", "r²SCAN+rVV10": -0.56, "HSE06-D3(BJ)": -0.56, "rev-vdW-DF2": -0.43, "RPBE": 0.12}, {"member": "CH₃F", "note": "Its own record lists a doubt.", "r²SCAN+rVV10": -0.42, "HSE06-D3(BJ)": -0.35, "rev-vdW-DF2": -0.31, "RPBE": 0.12}, {"member": "NF₃", "note": "Its own record lists a doubt.", "r²SCAN+rVV10": -0.26, "HSE06-D3(BJ)": -0.2, "rev-vdW-DF2": -0.18, "RPBE": 0.18}], "agreement": {"margin": 0.03, "all methods but RPBE": {"on_each_member's_sign": {"agree": 6, "disagree": 0}, "on_each_pair's_order": {"agree": 11, "disagree": 0, "too_close_to_tell": 4}}, "all methods": {"on_each_member's_sign": {"agree": 0, "disagree": 6}, "on_each_pair's_order": {"agree": 6, "disagree": 4, "too_close_to_tell": 5}}, "HSE06-D3(BJ) against r²SCAN+rVV10": {"on_each_member's_sign": {"agree": 6, "disagree": 0}, "on_each_pair's_order": {"agree": 13, "disagree": 0, "too_close_to_tell": 2}, "mean_difference": 0.0217, "mean_absolute_difference_as_percent_of_the_mean_size": 15.1, "mean_absolute_difference_in_changes_between_members_as_percent_of_their_mean_size": 42.7}, "rev-vdW-DF2 against r²SCAN+rVV10": {"on_each_member's_sign": {"agree": 6, "disagree": 0}, "on_each_pair's_order": {"agree": 11, "disagree": 0, "too_close_to_tell": 4}, "mean_difference": 0.0867, "mean_absolute_difference_as_percent_of_the_mean_size": 23.9, "mean_absolute_difference_in_changes_between_members_as_percent_of_their_mean_size": 21.1}, "RPBE against r²SCAN+rVV10": {"on_each_member's_sign": {"agree": 0, "disagree": 6}, "on_each_pair's_order": {"agree": 7, "disagree": 4, "too_close_to_tell": 4}, "mean_difference": 0.547, "mean_absolute_difference_as_percent_of_the_mean_size": 150.5, "mean_absolute_difference_in_changes_between_members_as_percent_of_their_mean_size": 106.5}}}, {"quantity": "the reaction energy, in eV", "methods_and_checks": ["Plane-wave PAW DFT on slabs in the DFT code, with no zero-point terms. A learned potential proposed the structures, r²SCAN+rVV10 converged them, and any other method is a single point on those. This sort of step hasn't been checked against measurements. Where 17 saddles from the same search were set against experiments, mostly for small molecules on silicon and metals, r²SCAN+rVV10's energy from the gas was off by 0.38 eV on average (70% of their mean size), and too low in 16. RPBE has no dispersion term, so can put a state that dispersion binds, as it does a large adsorbed molecule, far too high. The methods' agreement is therefore also counted without it. A member's note names its product. In a plain one just one of the gas's bonds has parted, no halogen has taken the site of one of the surface's anions, and no two of those have bonded. A product that has reacted further can lie far lower, and so doesn't compare with plain ones."], "members": [{"member": "CCl₄", "note": "Its own record lists a doubt. Its path ends as CCl₃ (on 1 Ge) + Cl (on 1 Ge). It's to the lowest product found, which is at another bond or site than the path. The path's own is -2.91 eV in r²SCAN+rVV10. The lowest product found with no other bond of the gas parted is another form of CCl₃ (on 1 Ge) + Cl (on 1 Ge).", "r²SCAN+rVV10": -3.14, "HSE06-D3(BJ)": -3.22, "rev-vdW-DF2": -2.71, "RPBE": -1.89}, {"member": "CF₄", "note": "Its own record lists a doubt. Its path ends as CF₃ (on 1 Ge) + F (on 1 Ge). It's to the lowest product found, which is at another bond or site than the path. The path's own is -1.44 eV in r²SCAN+rVV10. The lowest product found with no other bond of the gas parted is another form of CF₃ (on 1 Ge) + F (on 1 Ge).", "r²SCAN+rVV10": -1.63, "HSE06-D3(BJ)": -1.45, "rev-vdW-DF2": -1.39, "RPBE": -1.04}, {"member": "CHF₃", "note": "Its own record lists a doubt. Its path ends as CHF₂ (on 1 Ge) + F (on 1 Ge). It's to the lowest product found, which is at another bond or site than the path. The path's own is -1.32 eV in r²SCAN+rVV10. The lowest product found with no other bond of the gas parted is another form of CHF₂ (on 1 Ge) + F (on 1 Ge).", "r²SCAN+rVV10": -1.56, "HSE06-D3(BJ)": -1.41, "rev-vdW-DF2": -1.27, "RPBE": -0.94}, {"member": "CH₃Cl", "note": "Its own record lists a doubt. Its path ends as CH₃ (on 1 Ge) + Cl (on 1 Ge). It's to the lowest product found, which is at another bond or site than the path. The path's own is -2.38 eV in r²SCAN+rVV10. The lowest product found with no other bond of the gas parted is another form of CH₃ (on 1 Ge) + Cl (on 1 Ge).", "r²SCAN+rVV10": -2.6, "HSE06-D3(BJ)": -2.57, "rev-vdW-DF2": -2.17, "RPBE": -1.77}, {"member": "CH₃F", "note": "Its own record lists a doubt. Its path ends as CH₃ (on 1 Ge) + F (on 1 Ge). It's to the lowest product found, which is at another bond or site than the path. The path's own is -2.31 eV in r²SCAN+rVV10. The lowest product found with no other bond of the gas parted is another form of CH₃ (on 1 Ge) + F (on 1 Ge).", "r²SCAN+rVV10": -2.54, "HSE06-D3(BJ)": -2.4, "rev-vdW-DF2": -2.1, "RPBE": -1.79}, {"member": "Cl₂", "note": "Its own record lists a doubt. Its path ends as 2 Cl (each on 1 Ge). It's to the lowest product found, which is at another bond or site than the path. The path's own is -4.35 eV in r²SCAN+rVV10. The lowest product found is another form of 2 Cl (each on 1 Ge).", "r²SCAN+rVV10": -4.55, "HSE06-D3(BJ)": -4.51, "rev-vdW-DF2": -4.05, "RPBE": -3.66}, {"member": "NF₃", "note": "Its own record lists a doubt. Its path ends as F (on 1 Ge) + NF₂ (on 1 Ge). It's to the lowest product found, which is at another bond or site than the path. The path's own is -3.25 eV in r²SCAN+rVV10. The lowest product found with no other bond of the gas parted is another form of F (on 1 Ge) + NF₂ (on 1 Ge).", "r²SCAN+rVV10": -3.54, "HSE06-D3(BJ)": -3.37, "rev-vdW-DF2": -3.18, "RPBE": -2.77}], "agreement": {"margin": 0.03, "all methods but RPBE": {"on_each_member's_sign": {"agree": 7, "disagree": 0}, "on_each_pair's_order": {"agree": 21, "disagree": 0}}, "all methods": {"on_each_member's_sign": {"agree": 7, "disagree": 0}, "on_each_pair's_order": {"agree": 20, "disagree": 0, "too_close_to_tell": 1}}, "HSE06-D3(BJ) against r²SCAN+rVV10": {"on_each_member's_sign": {"agree": 7, "disagree": 0}, "on_each_pair's_order": {"agree": 21, "disagree": 0}, "mean_difference": 0.09, "mean_absolute_difference_as_percent_of_the_mean_size": 4.0, "mean_absolute_difference_in_changes_between_members_as_percent_of_their_mean_size": 8.7}, "rev-vdW-DF2 against r²SCAN+rVV10": {"on_each_member's_sign": {"agree": 7, "disagree": 0}, "on_each_pair's_order": {"agree": 21, "disagree": 0}, "mean_difference": 0.384, "mean_absolute_difference_as_percent_of_the_mean_size": 13.8, "mean_absolute_difference_in_changes_between_members_as_percent_of_their_mean_size": 8.6}, "RPBE against r²SCAN+rVV10": {"on_each_member's_sign": {"agree": 7, "disagree": 0}, "on_each_pair's_order": {"agree": 20, "disagree": 0, "too_close_to_tell": 1}, "mean_difference": 0.814, "mean_absolute_difference_as_percent_of_the_mean_size": 29.1, "mean_absolute_difference_in_changes_between_members_as_percent_of_their_mean_size": 19.4}}}]}